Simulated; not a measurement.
{"series": "Capture at the (+2/+1) level of Sc_Si in 4H-SiC, alone and with a neighbouring defect", "what_changes": "the neighbour", "about": "These values are gathered from the members' own records, and the series may have further members that aren't given here. A pair of members is compared in the methods that have both. The methods disagree on it if two put it in opposite orders, each by more than any stated margin, and it's otherwise too close to tell if one is within that margin. Signs are counted likewise. A percentage is null where the mean size is within the margin. Agreement between methods doesn't show that they're right.", "quantities": [{"quantity": "the level above the valence band, in eV", "methods_and_checks": ["DFT, in supercells of 120 to 224 sites, with the screened hybrid HSE06, r²SCAN with 1/ε∞ of exact exchange (DD-r²SCAN), the middle-range hybrid HISS and plain r²SCAN. Each has its own band edges and its own curves, along the line between the two charges' minima. A small v is a vacancy. HSE06's levels passed their lab check, missing 55 measured ones, mostly in Si, Ge and GaN, by 0.13 eV on average (10% of the gap), while HISS's and r²SCAN's failed it. HSE06's differences within a host missed by 0.14 eV, nearly their own mean size, its only three in oxides were about 0.4 eV too shallow, and no gate oxide or silicon nitride was checked."], "members": [{"member": "F_C–Sc_Si", "note": "It lies on the hexagonal site of C and the quasi-cubic site of Si. Its own record has further notes.", "HSE06": 1.47, "DD-r²SCAN": 1.53, "HISS": 1.76, "r²SCAN": 1.03}, {"member": "Cl_C–Sc_Si", "note": "It lies on the quasi-cubic site of C and the quasi-cubic site of Si. Its own record has further notes.", "HSE06": 2.23, "DD-r²SCAN": 2.32, "HISS": 2.58, "r²SCAN": 1.76}], "agreement": {"margin": 0.03, "all methods": {"on_each_member's_sign": {"agree": 2, "disagree": 0}, "on_each_pair's_order": {"agree": 1, "disagree": 0}}, "DD-r²SCAN against HSE06": {"on_each_member's_sign": {"agree": 2, "disagree": 0}, "on_each_pair's_order": {"agree": 1, "disagree": 0}, "mean_difference": 0.075, "mean_absolute_difference_as_percent_of_the_mean_size": 4.1, "mean_absolute_difference_in_changes_between_members_as_percent_of_their_mean_size": 3.9}, "HISS against HSE06": {"on_each_member's_sign": {"agree": 2, "disagree": 0}, "on_each_pair's_order": {"agree": 1, "disagree": 0}, "mean_difference": 0.32, "mean_absolute_difference_as_percent_of_the_mean_size": 17.3, "mean_absolute_difference_in_changes_between_members_as_percent_of_their_mean_size": 7.9}, "r²SCAN against HSE06": {"on_each_member's_sign": {"agree": 2, "disagree": 0}, "on_each_pair's_order": {"agree": 1, "disagree": 0}, "mean_difference": -0.455, "mean_absolute_difference_as_percent_of_the_mean_size": 24.6, "mean_absolute_difference_in_changes_between_members_as_percent_of_their_mean_size": 3.9}}}, {"quantity": "the mean of the two charges' relaxation energies, in eV", "methods_and_checks": ["DFT, in supercells of 120 to 224 sites, with the screened hybrid HSE06, r²SCAN with 1/ε∞ of exact exchange (DD-r²SCAN), the middle-range hybrid HISS and plain r²SCAN. Each has its own band edges and its own curves, along the line between the two charges' minima. A small v is a vacancy. These missed their lab check: 20 in HSE06, mostly in GaN, were too large by 0.17 eV on average (53% of their mean), as an offset and not a factor, though changes within a host were good to 28%."], "members": [{"member": "F_C–Sc_Si", "note": "It lies on the hexagonal site of C and the quasi-cubic site of Si. Its own record has further notes.", "HSE06": 0.8, "DD-r²SCAN": 0.87, "HISS": 0.94, "r²SCAN": 0.76}, {"member": "Cl_C–Sc_Si", "note": "It lies on the quasi-cubic site of C and the quasi-cubic site of Si. Its own record has further notes.", "HSE06": 0.48, "DD-r²SCAN": 0.58, "HISS": 0.61, "r²SCAN": 0.48}], "agreement": {"margin": 0.03, "all methods": {"on_each_member's_sign": {"agree": 2, "disagree": 0}, "on_each_pair's_order": {"agree": 1, "disagree": 0}}, "DD-r²SCAN against HSE06": {"on_each_member's_sign": {"agree": 2, "disagree": 0}, "on_each_pair's_order": {"agree": 1, "disagree": 0}, "mean_difference": 0.085, "mean_absolute_difference_as_percent_of_the_mean_size": 13.3, "mean_absolute_difference_in_changes_between_members_as_percent_of_their_mean_size": 9.4}, "HISS against HSE06": {"on_each_member's_sign": {"agree": 2, "disagree": 0}, "on_each_pair's_order": {"agree": 1, "disagree": 0}, "mean_difference": 0.135, "mean_absolute_difference_as_percent_of_the_mean_size": 21.1, "mean_absolute_difference_in_changes_between_members_as_percent_of_their_mean_size": 3.1}, "r²SCAN against HSE06": {"on_each_member's_sign": {"agree": 2, "disagree": 0}, "on_each_pair's_order": {"agree": 1, "disagree": 0}, "mean_difference": -0.02, "mean_absolute_difference_as_percent_of_the_mean_size": 3.1, "mean_absolute_difference_in_changes_between_members_as_percent_of_their_mean_size": 12.5}}}, {"quantity": "the classical barrier to capturing a hole, in eV, where the level is in the gap and the curves give one under 2.5", "methods_and_checks": ["DFT, in supercells of 120 to 224 sites, with the screened hybrid HSE06, r²SCAN with 1/ε∞ of exact exchange (DD-r²SCAN), the middle-range hybrid HISS and plain r²SCAN. Each has its own band edges and its own curves, along the line between the two charges' minima. A small v is a vacancy. These missed their lab check: half of 16 in HSE06 were 0.12 to 2.3 eV where the measured activation energy is under 0.09, so a high one doesn't show that the real capture is slow."], "members": [{"member": "F_C–Sc_Si", "note": "It lies on the hexagonal site of C and the quasi-cubic site of Si. Its own record has further notes.", "HSE06": 0.08, "DD-r²SCAN": 0.09, "r²SCAN": 0.0}, {"member": "Cl_C–Sc_Si", "note": "It lies on the quasi-cubic site of C and the quasi-cubic site of Si. Its own record has further notes. HSE06's, DD-r²SCAN's and HISS's rest on an extended curve."}]}]}